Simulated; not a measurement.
{"formula": "TiV2C2", "space_group": "Immm", "property": "surface energy and work function", "of": {"face": "(1 0 3)", "termination": "V, with TiC2 at 0.14 Å beneath it as cut"}, "method": {"name": "r²SCAN on a slab", "program": "dft", "known_error": "In our r²SCAN tests, work functions were 0.2 eV too low on average and up to 0.7 (37 faces of 16 crystals), and five elements' mean surface energies within 21% of measurement; compounds' are untested."}, "notes": ["The surface stress is rough: in our test on one face of a metal, it went from 0.8 to 1.9 N/m with the mesh and the thickness.", "The cut breaks 23.3 Ti–V (2.86 to 3.05 Å), 15.5 V–V (2.74 to 3.00 Å), 7.8 Ti–C (2.13 Å), 7.8 V–C (2.01 Å) and 3.9 Ti–Ti (3.00 Å) bonds per nm², for the two new faces together.", "The slab is bare and stoichiometric. A learned potential (PET-OMat) chose its cut and starting positions, from which r²SCAN relaxed it. A reconstruction may have been missed, and no other thickness was tried."], "values": {"surface_energy_J_per_m2": 2.28, "work_function_eV": 4.16, "tensile_surface_stress_averaged_over_directions_N_per_m": 3.1, "outer_atoms_move_out_from_slab_middle_A": {"V": -0.23}}, "structure": {"cell": {"a": 2.996, "b": 4.008, "c": 9.201}, "sites": [["Ti", "2a", 0, 0, 0], ["V", "4i", 0, 0, 0.3107], ["C", "4j", 0.5, 0, 0.1653]], "relaxed_in": "r²SCAN", "starting_structure": "a calculated one from the Alexandria database", "slab": {"atoms": 30, "thickness_A": 12.9, "surface_cell": {"a": 4.01, "b": 6.74, "gamma": 107.3}}}, "ground_state": {"method": "r²SCAN", "program": "dft", "energy_above_hull_meV_per_atom": 13, "magnetic_order": "none"}, "run_times": {"this_property": ["The learned potential PET-OMat, first guess at the structure, which DFT may not use (5 atoms): 10 s on 4 vCPUs (AMD EPYC).", "The learned potential PET-OMat, screening and relaxations of candidate slabs, 3 runs (at most 112 atoms): from 40 s (1 face) to 2.7 min (14 faces) on 16 vCPUs (AMD EPYC), summing to 4.0 min.", "r²SCAN relaxation in a fixed cell, 4 runs (cell with vacuum): from 19 s (15 atoms, 117 k-points, 5 steps) to 37 s (30 atoms, 63 k-points, 5 steps) on 16 vCPUs (AMD EPYC), summing to 1.9 min.", "r²SCAN single point, 3 runs (cell with vacuum): from 17 s (15 atoms, 266 k-points) to 69 s (30 atoms, 196 k-points) on 16 vCPUs, summing to 1.9 min.", "r²SCAN single point, 4 runs: from 53 s (5 atoms, 3,990 k-points) to 3.1 min (20 atoms, 209 k-points, cell with vacuum) on 4 vCPUs, summing to 6.0 min.", "r²SCAN single point (10 atoms, 2,100 k-points): 4 s on one H100 GPU.", "Together these used 2.5 vCPU-hours and 4 s of an H100.", "These runs were for 4 cuts of its faces together."]}}